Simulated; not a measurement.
{"formula": "V3Fe5", "space_group": "Cmmm", "property": "orbital make-up of the electronic states", "method": {"name": "r²SCAN, with Löwdin's projections of the states", "program": "our DFT code", "known_error": "In our tests on 61 crystals, our DFT code and VASP agreed within 0.05 eV on a centre and 1 point on a share nine times in ten, but another choice of orbitals often changes a share by 10 to 60% of itself, and typically moves a centre by 0.1 eV, or by 0.3 for an early metal's d and 0.7 for a metal's p."}, "notes": ["Our DFT code projects the states on free atoms' orbitals, made orthogonal by Löwdin's method, and our own script averages over energy, so counts and shares are approximate.", "A shell's centre is the mean energy of the middle 80% of its filled states, over all its element's atoms, and its marks are the means around their 10% and 90% points. Its count includes its share of the bonds, so a formally empty shell has one too.", "Energies are from the Fermi level, and states are counted down to −12 eV, or −17 for V 3d. A shell may have gaps between its marks, so its centre is a mean and needn't be a level. Weight in a distant band can pull a mark far out, and the centre too.", "Densities of states are of both spins, and are converged to about 5%, except beside narrow peaks and in dips. Those at the Fermi level are averaged over about 0.1 eV, so beside a steep edge they take in its tail.", "The rest of the states lies in shells that aren't named, such as most elements' outer s, or in no orbital, as between the atoms. Most metals' empty p shells aren't projected on, so their neighbours' counts and shares take in part of that weight.", "The remaining notes are on the crystal's structure and ground state.", "r²SCAN puts the magnetic metals Cr, Fe and Co too low in energy beside many of their compounds, so one that has been made can seem unstable, most of all where that element is among its competing phases.", "r²SCAN can give a metal moments that are too large, or that the real one lacks, and can choose the wrong order."], "values": {"filled_shells": {"V 3d": {"electrons_per_atom": 3.9, "centre_eV": -2.45, "lower_mark_eV": -4.4, "upper_mark_eV": -0.7}, "Fe 3d": {"electrons_per_atom": 6.7, "centre_eV": -2.9, "lower_mark_eV": -4.6, "upper_mark_eV": -1.1}}, "states_at_the_fermi_level_per_eV_per_atom": 0.61, "mean_states_per_eV_per_atom_in_ranges_from_the_fermi_level": {"−1.5 to 0 eV": 0.8, "−0.3 to 0 eV": 0.62, "0 to 0.3 eV": 0.66, "0 to 1.5 eV": 1.2}, "shares_at_the_fermi_level_percent": {"Fe 3d": 44, "V 3d": 40, "the rest": 15}, "states_at_the_fermi_level_per_eV_per_atom_of_its_element": {"V 3d": 0.65, "Fe 3d": 0.43}}, "structure": {"cell": {"a": 5.816, "b": 8.226, "c": 4.12}, "sites": [["V", "2a", 0, 0, 0], ["V", "4j", 0, 0.2549, 0.5], ["Fe", "2b", 0.5, 0, 0], ["Fe", "4e", 0.25, 0.25, 0], ["Fe", "4h", 0.2469, 0, 0.5]], "relaxed_in": "r²SCAN", "starting_structure": "a calculated one from the Alexandria database"}, "ground_state": {"method": "r²SCAN", "program": "our DFT code", "energy_above_hull_meV_per_atom": 47, "magnetic_order": "ferrimagnetic"}, "notes_on_the_results": {"notes": ["Within 1.5 eV of the Fermi level the density of states, per eV and atom and averaged over about 0.1 eV, is highest (1.62) at +1.35 eV. Within 1.5 eV of the Fermi level it is lowest (0.50) at −0.50 eV."]}, "run_times": {"this_property": ["Our DFT code, r²SCAN single point with density of states (8 atoms, 576 k-points, 3,136-point k-mesh for the density of states, spin-polarised): 55 s on 16 vCPUs (AMD EPYC)."]}}